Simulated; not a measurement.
{"formula": "Au5In4Sn", "space_group": "I4/m", "property": "Mössbauer parameters", "of": {"nucleus": "119Sn"}, "method": {"name": "r²SCAN", "program": "dft", "known_error": "In our tests its isomer shifts missed 27 measured ones by 0.12 mm/s on average, and its splittings were typically a quarter off, and too large for tin(II)."}, "notes": ["The parameters are for atoms at rest. Velocities are for the γ ray of 23.87 keV. The splitting has the sign of eQVzz, for the excited level's tabulated quadrupole moment Q of −132 mb (Stone, IAEA, INDC(NDS)-0833, 2021).", "The isomer shift is against CaSnO₃ or SnO₂, from the density at the nucleus by a straight line that is fitted to the measured shifts of 27 sites. How well it ranks similar crystals hasn't been tested.", "Spin–orbit coupling is left out, which can move the gradients at and beside Au, In and Sn. In our tests it moved some heavy elements' by next to nothing, and Bi's in Bi₂Se₃ by over half."], "values": {"sites": {"Sn": {"isomer_shift_mm_per_s": 2.35, "quadrupole_splitting_mm_per_s": null}}}, "structure": {"cell": {"a": 8.984, "c": 5.685}, "sites": [["Au", "2a", 0, 0, 0], ["Au", "8h", 0.2022, 0.3974, 0], ["In", "8h", 0.0972, 0.6971, 0], ["Sn", "2b", 0, 0, 0.5]], "relaxed_in": "r²SCAN", "starting_structure": "a calculated one from the Alexandria database"}, "ground_state": {"method": "r²SCAN", "program": "dft", "energy_above_hull_meV_per_atom": 63, "magnetic_order": "none"}, "notes_on_the_results": {"notes": ["At Sn the calculation gives a quadrupole splitting of +0.01 mm/s, from Vzz = −0.080 along c (towards a neighbouring Au) and η = 0 (a coarser mesh of k-points changes it by 0.04 mm/s), with Vzz in 10²¹ V/m². The mesh changes the quadrupole splitting by more than its size, so it isn't given as a value.", "By Löwdin's projections, Sn's valence shell holds 1.69 s and 2.50 p electrons, of which the p orbital along the axis of Vzz holds 0.83 electrons, and the two across it 0.83 each on average. These counts move charge from anions to cations, so they compare only between sites with like neighbours, and to about 0.03 electron. In our tests an imbalance of under 0.2 electron followed the gradient poorly. In a few test crystals an s electron was worth about +3.6 mm/s of shift, and a p electron −0.4."]}, "run_times": {"this_property": ["r²SCAN single point with electric field gradients, 2 runs (10 atoms): 15 s (864 k-points) and 26 s (2,048 k-points) on 16 vCPUs (AMD EPYC).", "r²SCAN single point (10 atoms, 384 k-points): 31 s on 4 vCPUs (AMD EPYC).", "Together these used 13 vCPU-minutes."]}}